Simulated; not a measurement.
{"formula": "K2TlNiF6", "space_group": "R-3", "property": "refractive index and optical absorption", "method": {"name": "r²SCAN+U by independent particles, moved to HSE06's gap, without excitons, local fields, phonons or spin–orbit coupling", "program": "dft", "known_error": "We have no test on magnets, and in our tests on 54 other crystals with direct gaps over 1.2 eV, it missed the refractive index measured below the gap by 3% on average."}, "notes": ["In a magnet one shift for all transitions is crude, and those within an ion's own shell, which colour many such crystals, are missing. If p, d or f levels of Tl form a band edge, spin–orbit coupling mixes them, which can brighten a weak or forbidden transition, though not one that parity forbids.", "The onsets share the error of HSE06's gap. In our tests on 44 magnetic insulators of 3d metals, HSE06 missed the measured gap, mostly an edge of absorption, by 0.7 eV on average, and was usually too wide.", "The remaining notes are on the crystal's structure and ground state.", "In our tests on five chlorides and bromides, the gap in r²SCAN with a U was up to 1.5 eV too narrow. We have tested no fluoride, whose gap may be several eV too narrow.", "r²SCAN+U can choose the wrong magnetic order, or give one to a crystal that really has none."], "caution": "The crystal's structure or ground state is in some doubt; see the notes after the results.", "structure": {"cell": {"a": 6.093, "c": 29.726}, "sites": [["K", "6c", 0, 0, 0.1189], ["K", "6c", 0, 0, 0.361], ["Tl", "3a", 0, 0, 0], ["Tl", "3b", 0, 0, 0.5], ["Ni", "6c", 0, 0, 0.2432], ["F", "18f", 0.0207, 0.4448, 0.8693], ["F", "18f", 0.0421, 0.4339, 0.3869]], "relaxed_in": "r²SCAN+U (U = 2.4 eV on Ni)", "starting_structure": "a calculated one from the Open Quantum Materials Database"}, "values": {"refractive_index_at_long_wavelengths": 1.63, "electronic_permittivity": 2.67, "refractive_index_at_589_nm": 1.73, "refractive_index_at_589_nm_by_polarisation": {"across c": 1.7, "along c": 1.78}, "birefringence_at_long_wavelengths": 0.012, "birefringence_at_589_nm": 0.078, "abbe_number": null, "onset_of_direct_absorption_at_1_per_μm_eV": 2.56, "onset_above_band_gap_eV": 0.65, "onset_of_direct_absorption_at_10_per_μm_eV": 2.56, "direct_absorption_at_589_nm_per_μm": 0, "efficiency_of_an_ideal_solar_cell_0.5_μm_thick_by_direct_absorption_percent": 6.1}, "ground_state": {"method": "r²SCAN+U", "program": "dft", "energy_above_hull_meV_per_atom": 83, "magnetic_order": "antiferromagnetic"}, "notes_on_the_results": {"notes": ["Every transition is moved up by 0.81 eV, which makes the least direct gap 2.56 eV, as in HSE06. The band gap in HSE06 is 1.91 eV, and without phonons nothing is absorbed between the two.", "The transition across r²SCAN+U's least direct gap is weak: its Kane energy 2|p|²/m is 0.16 eV, as a mean over polarisations (0.23 across c and 0.00 along c). That is summed over the 2 transitions within about 0.03 eV of the lowest. No transition at that point up to 3.0 eV higher has a mean Kane energy of 1 eV. But absorption is strong just above that gap, so the transition across the least direct gap doesn't describe the edge.", "Up to 10 eV, the mean ε₂, smoothed by 0.1 eV, has 6 peaks, of which the lowest in energy and the most prominent are 0.63 at 3.9 eV, 1.4 at 5.4 eV, 1.7 at 7.4 eV and 1.7 at 8.1 eV.", "The mean index rises by 0.7404 from 656 to 486 nm, for an Abbe number of 1.0, which doesn't count, since the crystal absorbs at or near those wavelengths.", "Sunlight (AM1.5G) offers 16.6 mA/cm² above the band gap of 1.91 eV, of which a film 500 nm thick on a mirror, with no reflection at its front, absorbs 4.2 by direct transitions. With only the radiative loss of a perfect absorber with that gap, a film's efficiency would be 6.1%. With so indirect a gap a real film also absorbs with a phonon's help, as silicon does, and could be far more efficient.", "The remaining notes are on the crystal's structure and ground state.", "The crystal's relaxation began in space group I4/m with 10 atoms in the primitive cell, and didn't keep that symmetry.", "Against the structure on which the magnetic orders were first compared, the lowest one's relaxation shifts atoms by up to 0.59 Å."]}, "run_times": {"this_property": ["HSE06 single point with band energies (40 atoms, 16 k-points, bands at 5 k-points, spin-polarised): 3.1 min on 32 vCPUs (Intel Xeon).", "r²SCAN+U single point with independent-particle optics (40 atoms, 60 k-points, 332 bands, k·p interpolation between the k-points, spin-polarised): 4.8 min on 16 vCPUs (Intel Xeon).", "r²SCAN+U single point with independent-particle optics (40 atoms, 60 k-points, 1 k-point for the optics, 79 empty bands, spin-polarised): 4.8 min on 16 vCPUs (Intel Xeon).", "Together these used 4.2 vCPU-hours."]}}